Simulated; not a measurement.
{"formula": "In2Se", "space_group": "P6_3/mmc", "property": "optical response and colour of a metal", "method": {"name": "r²SCAN+rVV10", "program": "dft", "known_error": "In our tests on 21 metals, its reflectance near 633 nm missed the measured one by 4 percentage points in the median, but by 19 to 28 in copper, TiN and AuAl₂, and in an earlier test by 38 in VN."}, "notes": ["The spectrum is that of independent particles, without local fields or spin–orbit coupling. The free electrons' damping isn't calculated, but taken as 0.1 eV. The transitions between bands are smeared by 0.1 eV, and their lifetimes, which would smooth peaks and dips, are left out.", "A reflectance is a flat surface's at normal incidence, and the colour is that of its mirror reflection in daylight. They and ε are means over polarisations. The film is free-standing and has that mean ε, and the sunlight is AM1.5G. The sphere is far smaller than the wavelength, and a value for a range is a mean over photon energy.", "The lowest plasmon is taken as the first energy at which ε₁ rises through zero with an ε₂ under 2, or under 5 if that zero is sharp. The strongest peak of energy loss can lie far higher. Over 8 eV ε₁ often grazes zero, so the plasmon can be many eV wide, and another zero could have counted. Its energy hasn't been tested against measurement."], "caution": "The crystal's structure or ground state is in some doubt; see the notes after the results.", "values": {"unscreened_plasma_energy_of_free_electrons_eV": 3.38, "least_unscreened_plasma_energy_over_polarisations_eV": 3.31, "polarisation_of_plasmon_and_onset": "none, as they are those of the mean ε", "lowest_plasmon_eV": 12.75, "interband_onset_eV": null, "reflectance_percent": {"450 nm": 59, "550 nm": 56, "633 nm": 56, "650 nm": 57}, "permittivity_at_633_nm": {"ε1": 4.8, "ε2": 29}, "interband_ε2": {"0.5 eV": 5.1, "0.75 eV": 4.4, "1 eV": 4.2, "1.25 eV": 15, "1.5 eV": 26, "2 eV": 27, "3 eV": 15, "5 eV": 7.8}, "colour_CIELAB": {"L*": 80, "a*": -1, "b*": -2, "C*": 2}, "sunlight_absorbed_by_an_opaque_piece_percent": 47, "daylight_through_a_10_nm_film_percent": 16, "width_of_hyperbolic_range_eV": 0.0, "absorption_of_a_small_sphere_in_water_um2_per_um3": {"400 to 700 nm": 12, "700 to 1350 nm": 2.4}, "mean_interband_ε2_from_800_to_2500_nm": 10}, "structure": {"cell": {"a": 4.132, "c": 11.139}, "sites": [["In", "4f", "1/3", "2/3", 0.0925], ["Se", "2b", 0, 0, 0.25]], "relaxed_in": "r²SCAN+rVV10", "starting_structure": "a calculated one from the Alexandria database"}, "ground_state": {"method": "r²SCAN+rVV10", "program": "dft", "energy_above_hull_meV_per_atom": 74, "magnetic_order": "none"}, "notes_on_the_results": {"notes": ["The free electrons' plasma energy is 3.38 eV (3.3 across c and 3.5 along c). The mean ε₁ first rises through zero at 0.69 eV, but with an ε₂ of 8.3 that is too damped to count as a plasmon. The lowest zero that is sharp, or has little loss, is the plasmon at 12.75 eV.", "Up to 8 eV, the mean ε₂ of the transitions between bands has a local peak of 34 at 1.8 eV. It is already over 1 at 0.3 eV, the lowest energy that is looked at, so no onset is given. A clear window, in which it stays under 1 just above the plasmon, is looked for only where the plasmon lies under 5 eV.", "At 633 nm, by axis, ε is 5.9 + 22i across c and 2.5 + 42i along c. Depending on the polarisation, it reflects 52% across c and 64% along c, a contrast of 12 points.", "Between 0.5 and 5 eV, a small sphere of it in water absorbs with its most prominent peak at 0.67 eV, where its cross-section for each volume is 7.9 μm² per μm³ and ε is −1.8 + 8.3i for the polarisation that absorbs most. By 5 eV that cross-section has risen further, to 71. The sphere's plasmon needs ε₁ near −3.5 and a small ε₂.", "From 2.15 eV to 2.63 eV, ε₁ is negative for one polarisation and positive for another. But to count as hyperbolic it has to be larger in size than ε₂ in both, and no such range is 0.05 eV wide. Within that stretch it comes nearest at 2.33 eV, where ε is 4.2 + 23i across c and −6.8 + 35i along c.", "The remaining notes are on the crystal's structure and ground state.", "Another structure of this formula, one from Alexandria in space group P-3m1, lies 25 meV per atom below the crystal."]}, "run_times": {"this_property": ["r²SCAN+rVV10 single point with independent-particle optics (6 atoms, 484 k-points, 89 bands, k·p interpolation between the k-points): 51 s on 4 vCPUs (AMD EPYC)."]}}